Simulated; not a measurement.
{"material": "amorphous Sb₃₆Ge₁₀Te₅₄", "nominal_atomic_percent": {"Ge": 10.0, "Sb": 36.0, "Te": 54.0}, "how_its_cells_were_made": "A learned potential (a NEP) cooled 6 melts of about 100 atoms (starting temperature 1200 K) at 2.1 K/ps, under 0.3 GPa, and another, PET-MAD, annealed them. VASP, in r²SCAN+rVV10 without spin, then relaxed each glass's atoms and volume at 0 K. The melts were cooled under a load, which was chosen to bring six trial glasses near their measured densities. So fast a quench leaves more disorder than a real glass has, and the composition may really crystallise or unmix.", "remarks": ["Some of these results are doubtful; see the notes after them."], "cell": "Number 3 of 5. One cell's values scatter about the glass's.", "atoms_in_the_cell": {"Ge": 10, "Sb": 36, "Te": 54}, "structure": {"method": "A learned potential's quench, last relaxed in r²SCAN+rVV10 by our DFT code.", "cubic_cell_side_angstrom": 15.127, "positions_angstrom": {"Ge": [[15.07, 0.93, 13.95], [2.49, 11.3, 0.9], [10.64, 9.88, 12.19], [13.7, 10.94, 4.93], [10.02, 8.47, 14.15], [11.97, 4.21, 8.13], [1.02, 13.88, 10.11], [10.81, 12.28, 12.73], [6.96, 14.95, 14.52], [9.04, 4.79, 6.95]], "Sb": [[3.76, 1.78, 12.44], [11.92, 6.11, 11.27], [9.2, 3.47, 14.95], [4.91, 13.27, 10.75], [8.13, 3.57, 9.24], [13.55, 2.39, 3.12], [10.8, 2.97, 5.95], [14.81, 5.97, 5.91], [6.03, 0.73, 7.67], [7.56, 9.58, 6.46], [11.55, 0.15, 14.65], [14.15, 4.01, 0.73], [13.34, 7.65, 1.89], [9.14, 13.63, 11.13], [1.39, 14.95, 3.21], [5.67, 2.1, 2.53], [1.58, 8.93, 3.9], [5.08, 6.05, 11.28], [14.65, 1.92, 6.86], [1.35, 2.78, 3.55], [14.01, 10.05, 13.66], [11.62, 14.22, 6.24], [7.29, 10.29, 1.13], [2.46, 8.46, 12.96], [8.85, 5.49, 1.91], [9.29, 6.69, 10.15], [5.75, 8.33, 2.63], [5.24, 13.4, 2.7], [1.18, 4.76, 12.17], [12.21, 14.49, 9.77], [3.85, 12.65, 6.94], [3.56, 8.31, 8.64], [9.91, 11.63, 3.74], [6.84, 5.46, 5.48], [6.17, 6.06, 0.88], [2.27, 2.59, 6.28]], "Te": [[8.38, 7.77, 4.4], [14.96, 8.77, 6.43], [14.75, 7.47, 14.5], [5.55, 3.53, 7.63], [7.73, 14.65, 2.03], [6.44, 7.62, 8.18], [8.88, 1.1, 8.02], [2.6, 3.16, 10.28], [9.21, 0.72, 12.94], [8.83, 9.45, 10.39], [3.14, 8.71, 1.26], [11.11, 6.1, 13.97], [10.91, 6.59, 7.52], [3.69, 0.13, 1.18], [5.09, 11.84, 0.13], [0.76, 6.29, 3.1], [2.99, 14.9, 8.64], [12.26, 13.27, 3.68], [7.13, 12.16, 12.35], [14.61, 1.04, 9.69], [6.32, 12.54, 8.42], [11.39, 9.64, 5.16], [1.51, 2.83, 15.07], [2.37, 12.02, 3.62], [8.94, 13.31, 5.79], [12.89, 9.16, 11.17], [2.12, 14.62, 12.6], [5.18, 10.44, 5.13], [10.46, 1.69, 1.64], [6.04, 0.76, 11.01], [4.74, 0.18, 5.06], [12.9, 2.96, 13.61], [1.23, 10.98, 12.47], [14.56, 14.64, 1.11], [7.59, 5.56, 12.41], [15.03, 14.41, 5.81], [4.84, 8.95, 11.38], [10.47, 12.67, 0.12], [10.96, 3.36, 10.42], [10.66, 9.07, 1.43], [12.19, 4.73, 4.13], [14.43, 10.23, 2.34], [14.42, 4.74, 8.77], [13.17, 13.35, 12.17], [2.44, 10.9, 8.78], [1.05, 7.25, 10.77], [7.4, 8.49, 14.09], [6.46, 2.57, 14.88], [2.37, 5.44, 6.87], [3.59, 5.44, 13.61], [8.12, 3.47, 3.76], [4.39, 4.68, 2.7], [12.44, 12.23, 8.11], [3.85, 7.8, 5.57]]}}, "density": {"method": "The volume that VASP's r²SCAN+rVV10 gave after the learned potential's quench.", "known_error": "It was about 4% under the measured density in 32 chalcogenide glasses and films.", "g_per_cm3": 5.76}, "thermal_conductivity": {"method": "Calculated by the harmonic theory of Allen and Feldman, in r²SCAN+rVV10 without spin, by our plane-wave PAW DFT code. That relaxed the cell's atoms again at its volume, to 0.003 eV/Å, and found its force constants by perturbation theory, at 300 eV and Γ. They were interpolated to 4×4×4 wavevectors. The long-ranged forces of the Born charges are left out in this cell, where the filled and empty levels at that k-point, which may be a defect's, lie within 0.5 eV, and the levels there are smeared by 0.05 eV. A mode's diffusivity sums its couplings to the others by the heat flux, and we gave that sum's delta function a Gaussian's standard deviation of 0.27 meV, which is four spacings of the lower half of the modes. The modes have Bose–Einstein statistics, and the structure is frozen at every temperature. Anharmonicity, the long free paths of sound waves, any electrons' heat and a film's interfaces are left out.", "known_error": "It usually reads low, and it failed its check on changes. For about 35 chalcogenide glasses and films at room temperature, it gave a median of about 0.75 of the measured value, and 0.6 to 1.15 for eight in ten. Most bulk selenides read about 0.7, as did Ge₂Sb₂Te₅, the best-measured film, while one laboratory's films and two Te-rich glasses mostly read high. It followed the changes among bulk Ge–Ga–Se glasses, but among like tellurides it did worse than assuming none. Other temperatures are unchecked, and many such glasses soften or crystallise below 600 K.", "at_300_k_w_per_m_k": 0.142, "along_x_y_and_z_at_300_k_w_per_m_k": [0.144, 0.146, 0.136], "by_temperature_w_per_m_k": {"100 K": 0.133, "150 K": 0.139, "200 K": 0.14, "250 K": 0.141, "300 K": 0.142, "400 K": 0.142, "500 K": 0.143, "600 K": 0.143}}, "notes_on_the_results": {"remarks": ["5 of the 6 melts showed Bragg peaks at first, and ended amorphous only when cooled again, faster.", "1 of the 6 melts ended with crystallites or stacked layers, and is left out."]}, "run_times": ["r²SCAN+rVV10 relaxation, perturbation theory and Allen–Feldman sums in our DFT code (100 atoms): 2,865 s on 16 vCPUs (AMD EPYC)."]}